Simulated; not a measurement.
{"formula": "Ti2PdIn", "space_group": "P2_1/m", "property": "electric field gradients and quadrupole couplings", "method": {"name": "r²SCAN", "program": "our DFT code", "known_error": "In our tests on 74 crystals, none a known magnet or with a U, 83 quadrupole couplings lay typically 10% from the measured ones, but small ones can be far off, and in four salts with nearly degenerate d orbitals Fe's Mössbauer splittings were mostly 1.6 to 3 times too large."}, "notes": ["The gradients are for atoms at rest. Vzz is the tensor's principal value of largest size. A coupling is the size of eQVzz/h, for the isotope's tabulated quadrupole moment Q (Stone, IAEA, INDC(NDS)-0833, 2021). A site's number counts its element's sites in the structure's order.", "Spin–orbit coupling is left out, which can move the gradients at and beside In. In our tests it moved some heavy elements' by next to nothing, and Bi's in Bi₂Se₃ by over half.", "The gradient at Pd is what is left of large parts that cancel. In our repeats of gradients over 0.3 × 10²¹ V/m² that passed our other checks, our DFT code's and VASP's sizes differed by over a quarter at 3 of 36 sites of Pd and 12 of 55 of Pt.", "The gradients are those of the magnetic state, whose order, uneven filling of the orbitals or slight distortion can give a site a gradient or an asymmetry that the structure's symmetry forbids. Where it makes a site's atoms differ, the largest is given. An NQR line leaves out the hyperfine field of that order, which would split it.", "The remaining notes are on the crystal's structure and ground state.", "r²SCAN can give a metal moments that are too large, or that the real one lacks, and can choose the wrong order."], "caution": "Some of these results are doubtful; see the notes after them.", "values": {"sites": {"Ti1": {"Vzz_1e21_V_per_m2": 1.17, "asymmetry": 0.64, "isotope": "49Ti", "quadrupole_coupling_size_MHz": 6.97, "highest_NQR_line_MHz": 1.43}, "Ti2": {"Vzz_1e21_V_per_m2": 1.37, "asymmetry": 0.71, "isotope": "49Ti", "quadrupole_coupling_size_MHz": 8.17, "highest_NQR_line_MHz": 1.66}, "Pd": {"Vzz_1e21_V_per_m2": -2.89, "asymmetry": 0.88, "isotope": "105Pd", "quadrupole_coupling_size_MHz": 46.2, "highest_NQR_line_MHz": 12.5}, "In": {"Vzz_1e21_V_per_m2": 8.38, "asymmetry": 0.47, "Vzz_axis": "along c (towards a neighbouring Pd)", "isotope": "115In", "quadrupole_coupling_size_MHz": 156, "highest_NQR_line_MHz": 25.6}}}, "structure": {"cell": {"a": 5.144, "b": 4.648, "c": 5.798, "beta": 91.16}, "sites": [["Ti", "2e", 0.1552, 0.25, 0.4939], ["Ti", "2e", 0.1585, 0.25, 0.9877], ["Pd", "2e", 0.6636, 0.25, 0.2483], ["In", "2e", 0.6513, 0.25, 0.748]], "relaxed_in": "r²SCAN", "starting_structure": "a calculated one from the Alexandria database"}, "ground_state": {"method": "r²SCAN", "program": "our DFT code", "energy_above_hull_meV_per_atom": 0, "magnetic_order": "antiferromagnetic", "kind_of_order_is_decided_in_this_method": false}, "notes_on_the_results": {"notes": ["By Löwdin's projections, In's p orbital along the axis of Vzz holds 0.84 electrons, and the two across it 0.98 each on average. These counts move charge from anions to cations, so they compare only between sites with like neighbours, and to about 0.03 electron. In our tests an imbalance of under 0.2 electron followed the gradient poorly.", "At Ti1, Ti2 and Pd, a coarser mesh of k-points may change the gradient by up to a quarter, or by 0.04 × 10²¹ V/m² where it is small.", "Where the asymmetry is near 1, Vzz's sign and axis say little.", "The remaining notes are on the crystal's structure and ground state.", "The magnetic order is undecided, since the lowest states are too close to rank with confidence."]}, "run_times": {"this_property": ["Our DFT code, r²SCAN single point with electric field gradients, 2 runs (16 atoms, spin-polarised): 38 s (336 k-points) and 78 s (672 k-points) on 16 vCPUs (AMD EPYC).", "Our DFT code, r²SCAN single point (16 atoms, 360 k-points, spin-polarised): 64 s on 16 vCPUs (AMD EPYC).", "Together these used 48 vCPU-minutes."]}}